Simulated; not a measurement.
{"formula": "SrNb5O8", "space_group": "P4/m", "property": "optical response and colour of a metal", "method": {"name": "r²SCAN", "program": "dft", "known_error": "In our tests on 21 metals, its reflectance near 633 nm missed the measured one by 4 percentage points in the median, but by 19 to 28 in copper, TiN and AuAl₂, and in an earlier test by 38 in VN."}, "notes": ["The spectrum is that of independent particles, without local fields or spin–orbit coupling. The free electrons' damping isn't calculated, but taken as 0.1 eV. The transitions between bands are smeared by 0.1 eV, and their lifetimes, which would smooth peaks and dips, are left out.", "A reflectance is a flat surface's at normal incidence, and the colour is that of its mirror reflection in daylight. They and ε are means over polarisations. The film is free-standing and has that mean ε, and the sunlight is AM1.5G. The sphere is far smaller than the wavelength, and a value for a range is a mean over photon energy.", "Correlation, which makes the electrons of a narrow d band heavier, is left out, so the real plasma energies are probably lower.", "The lowest plasmon is taken as the first energy at which ε₁ rises through zero with an ε₂ under 2, or under 5 if that zero is sharp. The strongest peak of energy loss can lie far higher."], "values": {"unscreened_plasma_energy_of_free_electrons_eV": 2.37, "least_unscreened_plasma_energy_over_polarisations_eV": 2.16, "polarisation_of_plasmon_and_onset": "along c", "lowest_plasmon_eV": 3.05, "interband_onset_eV": 0.55, "width_of_clear_window_above_plasmon_eV": 0.0, "reflectance_percent": {"450 nm": 40, "550 nm": 41, "633 nm": 37, "650 nm": 36}, "permittivity_at_633_nm": {"ε1": 11, "ε2": 11}, "interband_ε2": {"0.5 eV": 14, "0.75 eV": 5.0, "1 eV": 3.9, "1.25 eV": 4.3, "1.5 eV": 4.4, "2 eV": 11, "3 eV": 6.9, "5 eV": 7.5}, "colour_CIELAB": {"L*": 69, "a*": -2, "b*": 0, "C*": 2}, "sunlight_absorbed_by_an_opaque_piece_percent": 65, "daylight_through_a_10_nm_film_percent": 36, "width_of_hyperbolic_range_eV": 0.0, "absorption_of_a_small_sphere_in_water_um2_per_um3": {"400 to 700 nm": 17, "700 to 1350 nm": 4.7}, "mean_interband_ε2_from_800_to_2500_nm": 5.1}, "structure": {"cell": {"a": 6.564, "c": 4.105}, "sites": [["Sr", "1a", 0, 0, 0], ["Nb", "1c", 0.5, 0.5, 0], ["Nb", "4k", 0.2099, 0.3993, 0.5], ["O", "4j", 0.2015, 0.3828, 0], ["O", "4k", 0.0978, 0.7041, 0.5]], "relaxed_in": "r²SCAN", "starting_structure": "a guess, made by putting other elements into another crystal's structure, and relaxing or resizing it with learned potentials"}, "ground_state": {"method": "r²SCAN", "program": "dft", "energy_above_hull_meV_per_atom": 3, "magnetic_order": "none"}, "notes_on_the_results": {"notes": ["The free electrons' plasma energy is 2.37 eV (2.2 across c and 2.7 along c). The plasmon is given for light polarised along c, where the crystal conducts best. That polarisation's ε₁ first rises through zero at 0.71 eV, but with an ε₂ of 3.6 that is too damped to count as a plasmon. With such a loss a zero counts only if its width is under a fifth of its energy, and this one's width is 0.18 eV, which depends on the assumed damping. The lowest zero that is sharp, or has little loss, is the plasmon at 3.05 eV. By axis, the lowest plasmons are: none under 8 eV (a zero at 0.84 eV is too damped) across c and 3.05 eV (a zero at 0.71 eV is too damped) along c.", "Up to 8 eV, the mean ε₂ of the transitions between bands has local peaks of 13 at 2.2 eV and 8.1 at 5.2 eV. For light polarised along c, the ε₂ of the transitions between bands first reaches 1 at 0.55 eV. It is over 1 at the plasmon, so no clear window, in which it would stay under 1, opens there.", "At 633 nm, by axis, ε is 8.6 + 6.6i across c and 16 + 19i along c. Depending on the polarisation, it reflects 31% across c and 48% along c, a contrast of 17 points.", "Between 0.5 and 5 eV, a small sphere of it in water absorbs with its most prominent peak at 2.93 eV, where its cross-section for each volume is 38 μm² per μm³ and ε is −1.8 + 3.2i for the polarisation that absorbs most. The sphere's plasmon needs ε₁ near −3.5 and a small ε₂.", "From 2.22 eV to 3.05 eV, ε₁ is negative for one polarisation and positive for another, and that is the widest of several such stretches. But to count as hyperbolic it has to be larger in size than ε₂ in both, and no such range is 0.05 eV wide. Within that stretch it comes nearest at 2.84 eV, where ε is 6.6 + 10i across c and −3.0 + 4.7i along c."]}, "run_times": {"this_property": ["r²SCAN single point with independent-particle optics (14 atoms, 350 k-points, 87 empty bands): 39 min on 4 vCPUs (AMD EPYC)."]}}